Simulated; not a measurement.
{"film": "amorphous In–Ga–Zn oxide (In:Ga:Zn = 3:1:1)", "defect": "one added H", "method": "Plane-wave PAW DFT in VASP 6.6.1, with the potentials In_d, Ga_d_GW, Zn, O and H, at 450 eV, in a periodic amorphous cell of about 72 metal atoms, made self-consistent at the one k-point (¼, ¼, ¼). Each run begins with a rough one in PBEsol, which in a charged cell gives a BRMIX warning, as it starts from neutral atoms. Every run is a single point at a structure that r²SCAN relaxed in our DFT code, in a cell that a learned potential had quenched. A defect's structure is a minimum from a search about one site. It needn't be the lowest there, nor its charge the stable one. The cell has one defect for about 100 O, and a uniform background cancels any charge. Its O are matched to the perfect film's by the least movement, which also names any vacant site, and a distance from the defect is from the nearest of that site and its H. r²SCAN and LAK are meta-GGAs, and HSE06 is a screened hybrid. A quadrupole coupling, as NMR sees it, is C_Q = eQV_zz/h, where V_zz is the largest principal value in size of the electric field gradient at the nucleus, with the atoms at rest and no spin. η is that tensor's asymmetry, from 0 to 1, and near 1 the sign of C_Q means little. Q is 2.85783 for ²H, −25.58 for ¹⁷O, 772 for ¹¹⁵In, 107 for ⁷¹Ga and 122 for ⁶⁷Zn, in mb (Pyykkö, Mol. Phys. 116, 1328, 2018), the last good to 8%. The cores are frozen, so their polarisation is left out. The atoms described are any H, any hydroxyl's O, the nearest metal to any H on metal and, where electrons are trapped, the nearby metal or pair of metals whose spheres gain most s electrons in r²SCAN. Beside an H, those must also match the metals that hold the electrons in our DFT code. If that leaves no O or no metal, the most changed one is added, which is that within 4 Å whose 1s level the defect moves most, up or down. In, Ga and Zn count as bonded to O within 2.65, 2.35 and 2.5 Å, and to H within 2.45, 2.2 and 2.25, and H to O within 1.3.", "film's_making": "The film is modelled by 8 cubic, periodic and stoichiometric cells of 168 atoms, with no surface and no hydrogen of their own. A learned potential cooled each from a melt, at 10 K/ps from 1,900 to 700 K, at no pressure. r²SCAN relaxed the cells to zero pressure, though a cube keeps a shear stress of about 1 GPa, and aged them: it put a vacancy (neutral, and +2) or a proton at each O, or a hydride beside each metal atom, relaxed, undid that and relaxed again, and kept any form that was over 0.04 eV lower with no O–O or metal–metal bond. A wider search can still find lower ones. A sputtered or ALD film isn't made so, and its structure may differ.", "known_errors": "Against PySCF's r²SCAN with all electrons in 11 small molecules, the gradients at In, Ga and Zn were on average 10 to 12% too small with the usual potentials, and 2 to 4% with semicore ones, which free the next s and p shells. With either they were about 4% too small at O, and 3% too large at H. In four cells of amorphous InGaZnO₄, semicore potentials raised In's by 10%, Ga's by 9% and Zn's by 4%. No value here is corrected for that. In five defects' cells with the usual potentials, a cutoff of 600 eV or four k-points moved an element's in r²SCAN by under 1% on average. No larger cell was tried, and no second code has repeated a film.", "lab_check": "Against seven measured couplings of Zn, Ga and O in crystalline oxides and hydroxides, r²SCAN's median miss was 20%, which misses our bar of 15%, LAK's 20% and HSE06's 18%. r²SCAN's were 20 to 26% too small at three Ga, 43% at the one Zn, and up to 17% too large at three O. With semicore potentials, which we tried afterwards, its median miss was 18%. We found none at In or H, or in a film.", "series": "Quadrupole couplings: added H atoms in amorphous In–Ga–Zn oxide (In:Ga:Zn = 3:1:1)", "cell": {"name": "cell 3, site 136", "atoms_with_no_defect": "In42 Ga14 Zn14 O98", "side_Å": 13.0, "film's_density_g/cm³": 6.27}, "charge": "−1", "hydrogen_is": "a hydroxyl", "atoms_within_4_Å_of_the_defect_or_described_below,_by_their_numbers_in_this_cell,_xyz_in_Å": "H 168: 0.00 0.00 0.00; O 96: -0.87 0.49 -0.06; O 78: 0.86 -1.22 -0.03; Zn 56: -2.00 -0.64 1.37; Ga 50: -0.36 -2.38 -0.75; Zn 61: 2.09 -0.41 -1.40; In 39: -1.48 0.53 -2.13; O 129: 0.69 0.49 -2.61; In 7: 1.51 -1.43 1.94; O 128: 1.91 0.64 2.11; O 123: -0.60 -1.49 2.49; In 11: -1.53 2.43 0.80; O 74: -2.05 -2.40 0.18; O 136: -0.97 -1.87 -2.41; O 162: 0.39 3.26 0.95; O 146: -3.02 1.01 1.24; O 109: 3.46 0.27 -0.33; In 1: 2.74 2.07 0.78; O 77: -2.12 2.52 -1.39; O 124: 2.09 -2.16 -2.27; O 86: -3.48 -0.40 -1.66; O 130: -1.21 1.81 3.23; In 41: 0.79 1.25 3.71; In 29: 3.34 3.15 -1.71", "about_this_form": ["A wider search in r²SCAN has since found a lower form at this site and charge.", "In r²SCAN this form's highest filled level lies over the conduction edge or within 0.3 eV of it, so in a larger cell the band may take its electrons.", "Its H is bonded as at charge +1, and metals nearby trap the two further electrons. Except in Ga-rich films with no In, such forms nearly always lie over their site's form at +1 in HSE06, even with the Fermi level at the conduction edge.", "The film doesn't go back once this defect is undone, so its changes include a lasting rearrangement."], "nuclei": [{"nucleus": "²H of atom 168", "is": "a hydroxyl's H", "neighbours_(and_how_many_O_each_metal_has)": "nearest O at 1.005 and 1.50 Å; its O has Zn at 2.14 Å (4 O), In at 2.16 Å (6 O), In at 2.22 Å (6 O)", "C_Q_MHz": {"r²SCAN": 0.177, "LAK": 0.173, "HSE06": 0.178}, "η": {"r²SCAN": 0.06, "LAK": 0.06, "HSE06": 0.06}}, {"nucleus": "¹⁷O of atom 96", "is": "a hydroxyl's O", "neighbours_(and_how_many_O_each_metal_has)": "Zn at 2.14 Å (4 O), In at 2.16 Å (6 O), In at 2.22 Å (6 O); H at 1.005 Å", "from_the_defect_Å": 1.0, "in_the_perfect_film": "Ga at 1.89 Å (5 O), Zn at 2.11 Å (4 O), Zn at 2.12 Å (4 O), In at 2.23 Å (6 O)", "moved_from_there_Å": 1.52, "in_the_perfect_film_in_r²SCAN": {"C_Q_MHz": -1.95, "η": 0.8}, "C_Q_MHz": {"r²SCAN": 2.95, "LAK": -3.16, "HSE06": 3.06}, "η": {"r²SCAN": 0.97, "LAK": 0.88, "HSE06": 0.93}}, {"nucleus": "¹¹⁵In of atom 29", "is": "a metal with a share of the trapped electrons", "neighbours": "O at 2.10, 2.25, 2.28 and 2.29 Å; nearest metal In at 2.78 Å", "from_the_defect_Å": 4.9, "in_the_perfect_film": "O at 2.09, 2.14, 2.17, 2.18 and 2.18 Å; nearest metal Zn at 2.92 Å", "moved_from_there_Å": 0.44, "s_electrons_gained_in_r²SCAN": 0.14, "in_the_perfect_film_in_r²SCAN": {"C_Q_MHz": 140, "η": 0.3}, "C_Q_MHz": {"r²SCAN": -217, "LAK": -223, "HSE06": -232}, "η": {"r²SCAN": 0.62, "LAK": 0.58, "HSE06": 0.59}}, {"nucleus": "¹¹⁵In of atom 1", "is": "a metal with a share of the trapped electrons", "neighbours": "O at 2.12, 2.12, 2.23, 2.33 and 2.64 Å; nearest metal In at 2.78 Å", "from_the_defect_Å": 3.52, "in_the_perfect_film": "O at 2.11, 2.12, 2.13, 2.14 and 2.23 Å; nearest metal Zn at 2.96 Å", "moved_from_there_Å": 0.76, "s_electrons_gained_in_r²SCAN": 0.12, "in_the_perfect_film_in_r²SCAN": {"C_Q_MHz": 183, "η": 0.83}, "C_Q_MHz": {"r²SCAN": -251, "LAK": -267, "HSE06": -273}, "η": {"r²SCAN": 0.35, "LAK": 0.32, "HSE06": 0.35}}], "other_atoms_within_4_Å": {"columns": "the atom (and its neighbours), its distance from the defect in Å, C_Q in MHz in the perfect film in r²SCAN, the same here in r²SCAN, LAK and HSE06, and η here in r²SCAN", "rows": ["O 78 (InGaZn) 1.50 4.42 4.11 3.88 4.25 0.75", "Zn 56 (4 O) 2.50 -31.1 -26.9 -27.4 -28.1 0.39", "Ga 50 (4 O, was 5 O) 2.52 16.3 21.6 21.7 22.4 0.56", "Zn 61 (4 O) 2.54 35.4 -22.8 -23.0 -24.1 0.18", "In 39 (6 O, was 5 O) 2.65 128 -190 -188 -199 0.96", "O 129 (In3Zn) 2.75 2.48 3.15 2.95 3.29 0.35", "In 7 (5 O, was 6 O) 2.84 -204 209 207 217 0.57", "O 128 (In4) 2.92 2.75 3.96 3.69 4.20 0.45", "O 123 (InGaZn) 2.96 3.58 4.64 4.34 4.87 0.25", "In 11 (6 O, was 5 O) 2.98 -395 -251 -251 -266 0.83", "O 74 (In2GaZn) 3.16 1.90 1.55 1.46 1.63 0.41", "O 136 (In3Ga) 3.20 2.70 -2.56 -2.51 -2.57 0.88", "O 162 (In2GaZn, was In2Zn) 3.42 5.00 3.03 2.85 3.22 0.83", "O 146 (In2Zn2, was In2Zn) 3.42 5.25 3.59 3.46 3.71 0.55", "O 109 (InGaZn, was In2Zn2) 3.49 3.10 4.51 4.18 4.69 0.62", "O 77 (In3Zn) 3.58 -3.02 -2.46 -2.28 2.69 0.98", "O 124 (InGaZn, was InGa2) 3.77 4.72 -4.01 -3.76 -4.24 0.91", "O 86 (In4) 3.88 2.89 3.24 3.07 3.38 0.47", "O 130 (In2GaZn) 3.90 1.94 -2.03 -1.93 -2.12 0.27", "In 41 (5 O) 3.99 -138 209 207 218 0.38"]}, "run_times": ["r²SCAN ground state, with core levels and field gradients, in VASP, 2 runs (168 to 169 atoms): 531 to 743 s each on 16 vCPUs (AMD EPYC, Intel Xeon).", "LAK ground state, with core levels and field gradients, in VASP (169 atoms): 780 s on 16 vCPUs (Intel Xeon).", "HSE06 ground state, with core levels and field gradients, in VASP (169 atoms): 2,837 s on 16 vCPUs (Intel Xeon)."]}